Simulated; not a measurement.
{"reaction": "W(OEt)6 → W(OH)(OEt)5 + C2H4", "what": "Loss of an alkene from OEt in hexaethoxotungsten, in the gas", "ligands": {"OEt": "ethoxo", "OH": "hydroxo"}, "about": "Each species is calculated as one uncharged molecule in vacuum, in its lowest form found, whatever its form in a real solid, liquid or vapour. Molecules are chosen to fill series, and some have never been made.", "series": ["Loss of an alkene from X in WX6, in the gas"], "method": {"program": "The DFT code, in Gaussian basis sets, with all electrons and scalar relativity (X2C).", "structures": "Shapes, conformers and spins were searched with the learned potential OrbMol-v2. The lowest few of each spin were then relaxed in PBE0-D3(BJ), which also gave the harmonic vibrations. That used x2c-TZVPPall on C and H, and the energies' basis on other atoms.", "energies": "Single points on those structures, each with a search for lower electronic states, in x2c-TZVPPall (quadruple zeta from K on) with added diffuse functions, and with no counterpoise correction. Open shells are unrestricted, and so is a singlet where that lowers it. Each species has the spin that is lowest in ωB97M-V, which is the main method. ωB97M(2) is a double hybrid.", "thermal_terms": "An ideal gas at 1 bar, of rigid rotors with PBE0-D3(BJ)'s unscaled harmonic vibrations. The entropy of modes under about 100 cm⁻¹ is damped by Grimme's formula. Only one conformer counts, so entropies and free energies of floppy molecules are rough. All the methods share these terms, and the spin–orbit shift.", "charges_and_bond_orders": "Intrinsic charges and spin populations come from the DFT code's own form of intrinsic atomic orbitals, and bond orders are Wiberg–Mayer indices in similar orbitals.", "spin_orbit_coupling": "Its shift is that of self-consistent two-component PBE0, in a triple-zeta basis with spin–orbit core potentials on heavy atoms. A light degenerate radical has its first-order lowering instead, and a free F, Cl or Br atom has its hydride's shift plus that lowering (an atom's from the DFT code's built-in PBE atom)."}, "check_against_measurements": "This kind of step is unchecked, as the check had no such case. On 16 measured enthalpies of reductive elimination (of H2, CH4, SiH4 or a halogen, mostly from groups 13 and 14), ωB97M-V is off by a mean of 11 kJ/mol (3.7%), and passes the marks that were set beforehand.", "check_of_the_search": "Of 139 random reactions that were searched again, with 2.5 times the effort and other random starts, 0 of 263 species and 2 of 32 saddles came out over 4 kJ/mol lower. The largest fall in a barrier was 41 kJ/mol (13%). The reaction enthalpies moved by a mean of 0.1 kJ/mol (0.04%). That leaves out 1 whose repeat hadn't ended.", "products_less_reactants": {"enthalpy_at_298_K_kJ_per_mol": {"ωB97M-V": 69.4, "PBE0-D3(BJ)": 78.9, "r²SCAN-D4": 73.4, "ωB97M(2)": 71.8}, "agreement": "The 4 values agree on its sign. They span 9 kJ/mol, or 14% of ωB97M-V's.", "its_parts_kJ_per_mol": {"ωB97M-V electronic energy": 81.2, "spin–orbit shift": 0.1, "PBE0-D3(BJ) zero-point energy": -15.1, "heating to 298 K": 3.2}, "PBE0-D3(BJ)_entropy_at_298_K_J_per_mol_K": 173, "ωB97M-V_Gibbs_energy_at_1_bar_kJ_per_mol": {"298 K": 18, "500 K": -19, "700 K": -55}, "D3(BJ)_dispersion's_part_of_PBE0's_value_kJ_per_mol": 20.1}, "barrier": {"path": "One step, in the reactant's spin, in which a hydrogen moves from the alkyl group's second carbon to the ligand's donor atom, whose bond to that group breaks. No other mechanism was searched, and one may be faster.", "search": "It's the lowest found in 48 tries with the learned potential OrbMol-v2, refined in PBE0-D3(BJ). It was followed downhill to both sides in PBE0-D3(BJ) too.", "check_against_measurements": "This kind of step is unchecked, as the check had no such case. A check on 9 measured activation energies (of β-hydride elimination from alkyls of B, Al and Ga, and of the decay of SiH4, Si2H6 and GeH4) missed its marks, as only 5 gave a saddle in PBE0. With ωB97M-V added for such saddles, 9 of the same cases give one, and ωB97M-V is off by a mean of 10 kJ/mol (6.3%), and most on Si2H6, whose saddle lies under its products. Its changes between like molecules are 83% off, and too few are clear for a verdict.", "from_the_separate_reactants_to_the_saddle_without_tunnelling": {"enthalpy_at_298_K_kJ_per_mol": {"ωB97M-V": 255.2, "PBE0-D3(BJ)": 257.1, "r²SCAN-D4": 242.5, "ωB97M(2)": 251.3}, "agreement": "The 4 values agree on its sign. They span 15 kJ/mol, or 6% of ωB97M-V's.", "its_parts_kJ_per_mol": {"ωB97M-V electronic energy": 276.7, "spin–orbit shift": -0.2, "PBE0-D3(BJ) zero-point energy": -22.7, "heating to 298 K": 1.3}, "PBE0-D3(BJ)_entropy_at_298_K_J_per_mol_K": 12, "ωB97M-V_Gibbs_energy_at_1_bar_kJ_per_mol": {"298 K": 252, "500 K": 250, "700 K": 248}, "D3(BJ)_dispersion's_part_of_PBE0's_value_kJ_per_mol": 0.5}, "saddle_in_PBE0-D3(BJ)": {"imaginary_wavenumber_cm⁻¹": 1434, "breaking": [{"bond": "C–H", "length_Å": 1.269, "order": 0.47}, {"bond": "O–C", "length_Å": 2.111, "order": 0.27}], "forming": [{"bond": "O–H", "length_Å": 1.461, "order": 0.21}], "moving_hydrogen's_intrinsic_charge_e": 0.35, "centre's_intrinsic_charge_e": 2.01, "atoms_Å": "W 0.000 0.000 0.000; C -1.885 -3.325 0.119; C -2.208 -1.963 0.695; O -1.038 -1.263 1.014; H -1.289 -3.218 -0.788; H -2.804 -3.863 -0.126; H -1.318 -3.921 0.837; H -2.805 -2.069 1.608; H -2.802 -1.386 -0.024; C -2.568 2.894 0.107; C -2.691 1.387 0.168; O -1.669 0.771 -0.566; H -1.625 3.208 0.554; H -2.600 3.242 -0.928; H -3.389 3.365 0.653; H -3.654 1.068 -0.249; H -2.652 1.051 1.210; C 2.170 -3.126 0.526; C 1.736 -2.038 1.483; O 1.483 -0.845 0.800; H 1.388 -3.314 -0.212; H 2.366 -4.051 1.071; H 3.079 -2.836 -0.003; H 0.822 -2.335 2.010; H 2.515 -1.848 2.229; C -0.145 2.224 3.688; C 0.087 0.968 2.879; O -0.083 1.215 1.519; H 0.555 3.007 3.390; H -1.159 2.598 3.533; H -0.009 2.028 4.754; H -0.605 0.175 3.195; H 1.103 0.586 3.055; C 0.846 0.052 -3.786; C -0.467 0.031 -3.334; O 0.043 -0.979 -1.552; H 0.881 -0.547 -2.668; H 1.161 -0.663 -4.537; H 1.428 0.956 -3.665; H -0.894 0.842 -2.756; H -1.140 -0.772 -3.605; C 2.979 2.370 0.145; C 1.596 2.572 -0.436; O 1.046 1.356 -0.856; H 2.929 1.713 1.014; H 3.404 3.328 0.453; H 3.645 1.914 -0.589; H 1.640 3.245 -1.300; H 0.940 3.025 0.315"}}, "rates": {"method": "Transition-state theory for this one path, with no tunnelling or recrossing. It's capped where the step or its reverse would outrun the collisions of hard spheres 5 Å across. It's the forward rate alone, in the high-pressure limit, so a small molecule at a reactor's pressure can be far slower, and a surface far faster. The rates aren't checked against measurements, and an error of 10 kJ/mol changes one 8-fold at 300 °C. The methods share their entropies, whose error can be tenfold too, and isn't in the spread.", "200 °C": {"log10_of_the_rate_per_s": {"ωB97M-V": -14.6, "PBE0-D3(BJ)": -14.8, "r²SCAN-D4": -13.2, "ωB97M(2)": -14.2}, "spread_across_methods_in_powers_of_ten": 1.6, "in_ωB97M-V": {"set_by": "the saddle", "ΔH_kJ_per_mol": 256, "log10_of_the_prefactor_of_exp(−ΔH/RT)_per_s": 13.7}}, "300 °C": {"log10_of_the_rate_per_s": {"ωB97M-V": -9.6, "PBE0-D3(BJ)": -9.8, "r²SCAN-D4": -8.5, "ωB97M(2)": -9.3}, "spread_across_methods_in_powers_of_ten": 1.3, "in_ωB97M-V": {"set_by": "the saddle", "ΔH_kJ_per_mol": 257, "log10_of_the_prefactor_of_exp(−ΔH/RT)_per_s": 13.8}}, "400 °C": {"log10_of_the_rate_per_s": {"ωB97M-V": -6.1, "PBE0-D3(BJ)": -6.3, "r²SCAN-D4": -5.1, "ωB97M(2)": -5.8}, "spread_across_methods_in_powers_of_ten": 1.1, "in_ωB97M-V": {"set_by": "the saddle", "ΔH_kJ_per_mol": 257, "log10_of_the_prefactor_of_exp(−ΔH/RT)_per_s": 13.8}}}, "species": [{"species": "W(OEt)6", "name": "hexaethoxotungsten", "formula": "C12H30O6W", "spin": "singlet", "starts_relaxed": {"by the learned potential": 88, "by DFT, until clearly higher": 2}, "in_PBE0-D3(BJ)": {"bonds_to_the_centre": [{"ligand": "OEt", "count": 1, "distances_Å": {"W–O": 1.907}, "bond_order": 0.83, "relaxed_force_constant_N_per_m": 306, "ligand's_intrinsic_charge_e": -0.35}, {"ligand": "OEt", "count": 2, "distances_Å": {"W–O": 1.924}, "bond_order": 0.79, "relaxed_force_constant_N_per_m": 279, "ligand's_intrinsic_charge_e": -0.39}, {"ligand": "OEt", "count": 3, "distances_Å": {"W–O": 1.873}, "bond_order": 0.91, "relaxed_force_constant_N_per_m": 378, "ligand's_intrinsic_charge_e": -0.29}], "angles_degrees": {"O–W–O": [82, 84, 85, 87, 88, 93, 94, 95, 97, 170, 171]}, "centre's_charge_e": {"intrinsic": 2.01, "Bader": 3.23}, "dipole_moment_D": 1.43, "highest_filled_level_eV": -7.31, "orbital_gap_eV": 5.92, "zero_point_energy_kJ_per_mol": 1112.5, "entropy_at_298_K_J_per_mol_K": 744, "strongest_harmonic_infrared_bands_[cm⁻¹,km/mol]": [[573, 397], [1100, 260], [1143, 771], [1159, 381], [1174, 414]], "atoms_Å": "W 0.000 0.000 0.000; C -2.656 -2.718 -0.005; C -2.132 -1.867 1.130; O -0.807 -1.478 0.895; H -2.674 -2.142 -0.931; H -3.671 -3.055 0.214; H -2.024 -3.595 -0.154; H -2.160 -2.426 2.072; H -2.762 -0.979 1.248; C -2.544 2.741 -1.158; C -2.499 1.748 -0.016; O -1.786 0.602 -0.386; H -1.536 3.057 -1.430; H -3.013 2.296 -2.038; H -3.118 3.625 -0.870; H -3.517 1.452 0.264; H -2.031 2.211 0.861; C 2.674 -1.182 2.571; C 2.098 -1.819 1.324; O 1.607 -0.852 0.445; H 3.487 -0.501 2.317; H 3.064 -1.952 3.240; H 1.907 -0.619 3.104; H 2.867 -2.395 0.799; H 1.277 -2.499 1.580; C -0.350 1.702 3.912; C -0.786 0.715 2.854; O -0.131 0.990 1.651; H 0.729 1.641 4.070; H -0.590 2.722 3.609; H -0.850 1.496 4.861; H -1.873 0.775 2.711; H -0.569 -0.313 3.170; C -0.298 0.493 -3.784; C -0.840 -0.595 -2.883; O -0.063 -0.723 -1.728; H 0.731 0.278 -4.075; H -0.907 0.567 -4.687; H -0.316 1.454 -3.271; H -1.868 -0.361 -2.582; H -0.841 -1.561 -3.397; C 2.616 2.652 0.608; C 1.269 2.797 -0.063; O 0.836 1.577 -0.591; H 2.544 1.962 1.449; H 2.955 3.622 0.980; H 3.359 2.269 -0.093; H 1.321 3.519 -0.885; H 0.526 3.150 0.660"}}, {"species": "W(OH)(OEt)5", "name": "pentaethoxo(hydroxo)tungsten", "formula": "C10H26O6W", "spin": "singlet", "starts_relaxed": {"by the learned potential": 56, "by DFT, until clearly higher": 2}, "in_PBE0-D3(BJ)": {"bonds_to_the_centre": [{"ligand": "OH", "count": 1, "distances_Å": {"W–O": 1.954}, "bond_order": 0.76, "relaxed_force_constant_N_per_m": 283, "ligand's_intrinsic_charge_e": -0.43}, {"ligand": "OEt", "count": 2, "distances_Å": {"W–O": 1.921}, "bond_order": 0.8, "relaxed_force_constant_N_per_m": 293, "ligand's_intrinsic_charge_e": -0.38}, {"ligand": "OEt", "count": 3, "distances_Å": {"W–O": 1.871}, "bond_order": 0.92, "relaxed_force_constant_N_per_m": 382, "ligand's_intrinsic_charge_e": -0.28}], "angles_degrees": {"O–W–O": [82, 84, 85, 87, 88, 94, 96, 97, 167, 170, 171]}, "centre's_charge_e": {"intrinsic": 2.02, "Bader": 3.22}, "dipole_moment_D": 1.51, "highest_filled_level_eV": -7.5, "orbital_gap_eV": 6.09, "zero_point_energy_kJ_per_mol": 963.3, "entropy_at_298_K_J_per_mol_K": 698, "strongest_harmonic_infrared_bands_[cm⁻¹,km/mol]": [[574, 396], [1102, 209], [1147, 636], [1158, 509], [1175, 472]], "atoms_Å": "W 0.000 0.000 0.000; O -0.480 1.460 1.208; H -0.031 1.471 2.053; C 2.965 -0.970 2.926; C 2.290 0.006 1.989; O 1.164 -0.580 1.413; H 3.850 -0.516 3.377; H 3.273 -1.865 2.384; H 2.285 -1.271 3.725; H 2.981 0.329 1.201; H 2.002 0.913 2.544; C 1.299 3.314 -1.567; C 1.786 2.457 -0.419; O 1.429 1.119 -0.611; H 0.210 3.286 -1.629; H 1.610 4.351 -1.423; H 1.706 2.959 -2.514; H 1.357 2.820 0.522; H 2.878 2.516 -0.340; C 2.808 -2.133 -1.588; C 1.706 -1.296 -2.198; O 0.627 -1.172 -1.317; H 3.634 -2.239 -2.294; H 2.442 -3.128 -1.330; H 3.186 -1.660 -0.680; H 1.335 -1.755 -3.120; H 2.075 -0.292 -2.435; C -3.650 1.115 -0.574; C -2.335 1.751 -0.964; O -1.320 0.790 -1.053; H -3.942 0.353 -1.297; H -4.433 1.874 -0.532; H -3.567 0.647 0.408; H -2.415 2.242 -1.939; H -2.036 2.498 -0.221; C -2.427 -1.416 2.770; C -1.354 -2.019 1.890; O -1.175 -1.259 0.732; H -3.385 -1.386 2.248; H -2.548 -2.010 3.678; H -2.161 -0.397 3.054; H -0.397 -2.068 2.421; H -1.629 -3.035 1.589"}}, {"species": "C2H4", "name": "ethylene", "formula": "C2H4", "smiles": "C=C", "spin": "singlet"}], "run_times": ["search over shapes, conformers and spins, with the learned potential OrbMol-v2, 3 runs (6 to 49 atoms): 14 to 2,010 s each on 4 vCPUs (AMD EPYC).", "PBE0-D3(BJ) relaxations and vibrations, in the DFT code (49 atoms): 1,234 s on 32 vCPUs (AMD EPYC).", "single points in four functionals, with PBE0's charges and bond orders, in the DFT code, 2 runs (49 atoms): 357 to 368 s each on 32 vCPUs (AMD EPYC).", "PBE0-D3(BJ) relaxations and vibrations, in the DFT code (43 atoms): 4,018 s on 16 vCPUs (Intel Xeon).", "single points in four functionals, with PBE0's charges and bond orders, in the DFT code (43 atoms): 412 s on 16 vCPUs (AMD EPYC).", "PBE0-D3(BJ) relaxations and vibrations, in the DFT code (6 atoms): 10 s on 4 vCPUs (AMD EPYC).", "single points in four functionals, with PBE0's charges and bond orders, in the DFT code (6 atoms): 17 s on 4 vCPUs (AMD EPYC).", "PBE0 single points without and with spin–orbit coupling, in the DFT code, 3 runs (43 to 49 atoms): 48 to 87 s each on 16 vCPUs (AMD EPYC).", "PBE0 single points without and with spin–orbit coupling, in the DFT code (6 atoms): 3 s on 4 vCPUs (AMD EPYC).", "search for the saddle point, with the learned potential OrbMol-v2 (49 atoms): 3,886 s on 4 vCPUs (AMD EPYC).", "PBE0-D3(BJ) saddle search and vibrations, in the DFT code (49 atoms): 1,979 s on 32 vCPUs (AMD EPYC)."]}